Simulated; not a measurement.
{"formula": "RuGa", "space_group": "C2/m", "property": "optical response and colour of a metal", "method": {"name": "r²SCAN", "program": "dft", "known_error": "In our tests on 21 metals, its reflectance near 633 nm missed the measured one by 4 percentage points in the median, but by 19 to 28 in copper, TiN and AuAl₂, and in an earlier test by 38 in VN."}, "notes": ["The spectrum is that of independent particles, without local fields or spin–orbit coupling. The free electrons' damping isn't calculated, but taken as 0.1 eV. The transitions between bands are smeared by 0.1 eV, and their lifetimes, which would smooth peaks and dips, are left out.", "A reflectance is a flat surface's at normal incidence, and the colour is that of its mirror reflection in daylight. They and ε are means over polarisations. The film is free-standing and has that mean ε, and the sunlight is AM1.5G. The sphere is far smaller than the wavelength, and a value for a range is a mean over photon energy.", "The lowest plasmon is taken as the first energy at which ε₁ rises through zero with an ε₂ under 2, or under 5 if that zero is sharp. The strongest peak of energy loss can lie far higher. Over 8 eV ε₁ often grazes zero, so the plasmon can be many eV wide, and another zero could have counted. Its energy hasn't been tested against measurement."], "caution": "The crystal's structure or ground state is in some doubt; see the notes after the results.", "structure": {"cell": {"a": 9.341, "b": 2.881, "c": 4.342, "beta": 108.52}, "sites": [["Ru", "4i", 0.1327, 0, 0.3047], ["Ga", "4i", 0.386, 0, 0.1999]], "relaxed_in": "r²SCAN", "starting_structure": "a calculated one from the Alexandria database"}, "values": {"unscreened_plasma_energy_of_free_electrons_eV": 4.28, "least_unscreened_plasma_energy_over_polarisations_eV": 3.18, "polarisation_of_plasmon_and_onset": "in the direction in which the crystal conducts best", "lowest_plasmon_eV": 19.82, "interband_onset_eV": null, "reflectance_percent": {"450 nm": 62, "550 nm": 59, "633 nm": 61, "650 nm": 61}, "permittivity_at_633_nm": {"ε1": -0.43, "ε2": 27}, "interband_ε2": {"0.5 eV": 65, "0.75 eV": 52, "1 eV": 36, "1.25 eV": 33, "1.5 eV": 33, "2 eV": 26, "3 eV": 13, "5 eV": 9.2}, "plasmonic_quality_−ε1/ε2_at_633_nm": 0.02, "colour_CIELAB": {"L*": 82, "a*": 2, "b*": -1, "C*": 2}, "sunlight_absorbed_by_an_opaque_piece_percent": 39, "daylight_through_a_10_nm_film_percent": 17, "width_of_hyperbolic_range_eV": 0.0, "absorption_of_a_small_sphere_in_water_um2_per_um3": {"400 to 700 nm": 13, "700 to 1350 nm": 3.7}, "mean_interband_ε2_from_800_to_2500_nm": 42}, "ground_state": {"method": "r²SCAN", "program": "dft", "energy_above_hull_meV_per_atom": 67, "magnetic_order": "none"}, "notes_on_the_results": {"notes": ["The free electrons' plasma energy is 4.28 eV (5.3 at 34° from c, 4.1 along b and 3.2 at 52° from a). The plasmon is given for light polarised in the direction in which the crystal conducts best. That polarisation's ε₁ first rises through zero at 3.85 eV, but with an ε₂ of 10 that is too damped to count as a plasmon. The lowest zero that is sharp, or has little loss, is the plasmon at 19.82 eV.", "Up to 8 eV, the mean ε₂ of the transitions between bands has a local peak of 68 at 0.4 eV. For light polarised in the direction in which the crystal conducts best, the ε₂ of the transitions between bands is already over 1 at 0.3 eV, the lowest energy that is looked at, so no onset is given. A clear window, in which it stays under 1 just above the plasmon, is looked for only where the plasmon lies under 5 eV.", "At 633 nm, by axis, ε is −17 + 24i at 32° from a, 6.0 + 30i at 50° from c and 9.5 + 28i along b. Depending on the polarisation, the reflectance runs from 55 to 71%, a contrast of 16 points.", "The absorption of a small sphere of it in water has no strong, clear peak between 0.5 and 5 eV, but rises to 45 μm² per μm³ by 5 eV. The sphere's plasmon needs ε₁ near −3.5 and a small ε₂.", "From 5.18 eV to 7.30 eV, ε₁ is negative for one polarisation and positive for another, and that is the widest of several such stretches. But to count as hyperbolic it has to be larger in size than ε₂ in both, and no such range is 0.05 eV wide. Within that stretch it comes nearest at 6.23 eV, where ε is −2.0 + 7.1i at 9° from c and 2.2 + 8.1i along b.", "The remaining notes are on the crystal's structure and ground state.", "Another structure of this formula, a measured one (COD 1523920) in space group Pm-3m, lies 63 meV per atom below the crystal."]}, "run_times": {"this_property": ["r²SCAN single point with independent-particle optics (4 atoms, 1,125 k-points, 58 bands, k·p interpolation between the k-points): 1.9 min on 4 vCPUs (Intel Xeon)."]}}